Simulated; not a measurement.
{"formula": "C20H15AuN2Sn", "space_group": "C2/c", "property": "Mössbauer parameters", "of": {"nucleus": "197Au"}, "method": {"name": "r²SCAN+rVV10", "program": "dft", "known_error": "Those of linear gold(I) were 11 to 38% too small, and those of square-planar gold(III) up to 1.9 mm/s off, most of all where the measured one is near zero."}, "notes": ["Spin–orbit coupling is left out, which can move the gradients at and beside Au and Sn. In our tests it moved some heavy elements' by next to nothing, and Bi's in Bi₂Se₃ by over half.", "The line was fitted to shifts from −1.47 to +2.45 mm/s, so one outside that range may be further off.", "The remaining notes are on the crystal's structure and ground state.", "The gap in r²SCAN+rVV10 is typically 20 to 30% too narrow, by our tests."], "structure": {"cell": {"a": 14.351, "b": 18.52, "c": 7.324, "beta": 113.14}, "sites": [["N", "8f", 0.1043, 0.1944, 0.5822], ["H", "4e", 0, 0.5148, 0.25], ["H", "8f", -0.0022, 0.0833, 0.9205], ["H", "8f", 0.1027, 0.3149, 0.1002], ["H", "8f", 0.1046, 0.4475, 0.1062], ["H", "8f", 0.1206, 0.0073, 0.8476], ["H", "8f", 0.1379, 0.4069, 0.639], ["H", "8f", 0.1983, 0.4883, 0.934], ["H", "8f", 0.2401, 0.1659, 0.4401], ["Au", "4c", 0.25, 0.25, 0], ["Sn", "4e", 0, 0.19, 0.25], ["C", "4e", 0, 0.3052, 0.25], ["C", "4e", 0, 0.4562, 0.25], ["C", "8f", 0.0575, 0.3434, 0.1667], ["C", "8f", 0.0582, 0.4185, 0.1682], ["C", "8f", 0.0774, 0.0852, 0.0183], ["C", "8f", 0.11, 0.1301, 0.1852], ["C", "8f", 0.1463, 0.0427, 0.9761], ["C", "8f", 0.1575, 0.2138, 0.7393], ["C", "8f", 0.2129, 0.132, 0.3087], ["C", "8f", 0.2178, 0.4097, 0.7352], ["C", "8f", 0.2487, 0.0454, 0.0992]], "relaxed_in": "r²SCAN+rVV10", "starting_structure": "a measured one from the Crystallography Open Database"}, "values": {"sites": {"Au": {"isomer_shift_mm_per_s": null, "quadrupole_splitting_mm_per_s": -9.79, "Vzz_1e21_V_per_m2": -92.1, "asymmetry": 0.13, "Vzz_axis": "towards a neighbouring C"}}}, "ground_state": {"method": "r²SCAN+rVV10", "program": "dft", "energy_above_hull_meV_per_atom": 254, "magnetic_order": "none"}, "notes_on_the_results": {"notes": ["The parameters are for atoms at rest. Velocities are for the γ ray of 77.3 keV. The splitting has the sign of eQVzz, for the ground level's tabulated quadrupole moment Q of +547 mb (Stone, IAEA, INDC(NDS)-0833, 2021).", "At Au the isomer shift comes out as +4.45 mm/s.", "By Löwdin's projections in the DFT code, Au's d orbitals hold 9.49 electrons, and dxy + dx²−y² − (dxz + dyz)/2 − dz² is +0.38, with z along the axis of Vzz. These counts move charge from anions to cations, so they compare only between sites with like neighbours, and to about 0.03 electron. A positive imbalance makes Vzz more positive, but uneven p orbitals, which aren't counted, often outweigh it.", "The isomer shift is against a source in Pt, from the density at the nucleus by a straight line that is fitted to the measured shifts of 12 sites. It misses those by nearly a fifth of their range, so the shift isn't given as a value."]}, "run_times": {"this_property": ["r²SCAN+rVV10 single point with electric field gradients (78 atoms, 45 k-points): 91 s on 4 vCPUs (Intel Xeon).", "r²SCAN+rVV10 single point (78 atoms, 45 k-points): 42 s on 16 vCPUs (AMD EPYC).", "Together these used 17 vCPU-minutes."]}}